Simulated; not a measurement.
{"formula": "CrRu3P2", "space_group": "Pmc2_1", "property": "Mössbauer parameters", "of": {"nucleus": "99Ru"}, "method": {"name": "r²SCAN", "program": "dft", "known_error": "In our tests its isomer shifts missed 11 measured ones by 0.06 mm/s on average, of a range of 1.9."}, "notes": ["The parameters are for atoms at rest. Velocities are for the γ ray of 89.4 keV. The coupling is eQVzz, for the excited level's tabulated quadrupole moment Q of +231 mb (Stone, IAEA, INDC(NDS)-0833, 2021). A site's number counts its element's sites in the structure's order.", "The hyperfine field rests on the calculated magnetic order, leaves out its orbital and dipolar parts, which can be as large, and isn't given as a value. In our tests on two oxides, with parallel spins, it was 0.9 and 2.9 times the measured one.", "The isomer shift is against Ru metal, from the density at the nucleus by a straight line that is fitted to the measured shifts of 11 sites. Four of those are complex ions, which we calculated in salts of our own choice. We haven't compared this nucleus's calculated couplings with measured ones.", "The gradients are those of the magnetic state, whose order, uneven filling of the orbitals or slight distortion can give a site a gradient or an asymmetry that the structure's symmetry forbids.", "The gradient at Ru depends on how its open d shell is filled, which spin–orbit coupling, left out here, can change. In our tests on four salts of Fe with nearly degenerate d orbitals, the splittings were mostly 1.6 to 3 times too large.", "The remaining notes are on the crystal's structure and ground state.", "r²SCAN puts the magnetic metals Cr, Fe and Co too low in energy beside many of their compounds, so one that has been made can seem unstable, most of all where that element is among its competing phases.", "r²SCAN can give a metal moments that are too large, or that the real one lacks, and can choose the wrong order."], "values": {"sites": {"Ru1": {"isomer_shift_mm_per_s": -0.33, "quadrupole_coupling_mm_per_s": -0.05, "Vzz_1e21_V_per_m2": -0.63, "asymmetry": 0.29, "Vzz_axis": "at 45° to its shortest bond (to P)", "contact_hyperfine_field_T": null}, "Ru2": {"isomer_shift_mm_per_s": -0.31, "quadrupole_coupling_mm_per_s": -0.16, "Vzz_1e21_V_per_m2": -2.03, "asymmetry": 0.07, "Vzz_axis": "along c (towards a neighbouring P)", "contact_hyperfine_field_T": null}, "Ru3": {"isomer_shift_mm_per_s": -0.67, "quadrupole_coupling_mm_per_s": 0.53, "Vzz_1e21_V_per_m2": 6.84, "asymmetry": 0.27, "Vzz_axis": "at 69° to its shortest bond (to P)", "contact_hyperfine_field_T": null}}, "mean_isomer_shift_mm_per_s": -0.44}, "structure": {"cell": {"a": 3.787, "b": 6.828, "c": 6.117}, "sites": [["Cr", "2a", 0, 0.0828, 0], ["Ru", "2a", 0, 0.3178, 0.3862], ["Ru", "2b", 0.5, 0.1855, 0.6808], ["Ru", "2b", 0.5, 0.4066, 0.0608], ["P", "2a", 0, 0.373, 0.7596], ["P", "2b", 0.5, 0.1338, 0.2955]], "relaxed_in": "r²SCAN", "starting_structure": "a calculated one from the Alexandria database"}, "ground_state": {"method": "r²SCAN", "program": "dft", "energy_above_hull_meV_per_atom": 23, "magnetic_order": "antiferromagnetic"}, "notes_on_the_results": {"notes": ["At Ru1 the calculation gives a contact hyperfine field of size 1.6 T.", "At Ru2 the calculation gives a contact hyperfine field of size 0.5 T.", "At Ru3 the calculation gives a contact hyperfine field of size 1.6 T.", "By Löwdin's projections, Ru1's d orbitals hold 7.49 electrons, and dxy + dx²−y² − (dxz + dyz)/2 − dz² is +0.03, with z along the axis of Vzz; Ru2's d orbitals hold 7.49 electrons, and dxy + dx²−y² − (dxz + dyz)/2 − dz² is −0.03, with z along the axis of Vzz; Ru3's d orbitals hold 7.41 electrons, and dxy + dx²−y² − (dxz + dyz)/2 − dz² is +0.15, with z along the axis of Vzz. These counts move charge from anions to cations, so they compare only between sites with like neighbours, and to about 0.03 electron. A positive imbalance makes Vzz more positive, but uneven p orbitals, which aren't counted, often outweigh it."]}, "run_times": {"this_property": ["r²SCAN single point with electric field gradients, 2 runs (12 atoms, spin-polarised): 82 s (540 k-points) and 2.7 min (1,176 k-points) on 16 vCPUs (AMD EPYC).", "r²SCAN single point (12 atoms, 540 k-points, spin-polarised): 1.8 min on 16 vCPUs (AMD EPYC).", "Together these used 93 vCPU-minutes."]}}